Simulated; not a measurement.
{"formula": "Gd2Te4O11", "space_group": "C2/c", "property": "Bader charges", "method": {"name": "r²SCAN, with Bader's analysis of the density", "program": "our DFT code", "known_error": "In our tests on over 100 crystals, our DFT code's and VASP's mean charges of an element differed by 0.01 e in the median, and by about 0.3 e at most, in perchlorates, where our DFT code's match a calculation with all the electrons."}, "notes": ["A Bader charge is not an oxidation state: in a salt it's usually smaller, and in an alloy it also counts how the atoms share the space.", "Our own script averages the atoms' charges, and gives any maximum of the density on a bond between two like atoms of a non-metal or metalloid to those atoms.", "The values leave out spin–orbit coupling.", "The remaining notes are on the crystal's structure and ground state.", "The gap in r²SCAN is typically 20 to 30% too narrow, by our tests.", "r²SCAN can choose the wrong magnetic order, or give one to a crystal that really has none."], "values": {"mean_charges_e": {"Gd": 2.27, "Te": 2.35, "O": -1.27}, "mean_basin_volumes_Å3": {"Gd": 13.9, "Te": 17.7, "O": 14.0}}, "structure": {"cell": {"a": 12.508, "b": 5.176, "c": 16.238, "beta": 105.54}, "sites": [["Gd", "8f", 0.1184, 0.2477, 0.0369], ["Te", "8f", 0.1202, 0.2223, 0.6993], ["Te", "8f", 0.1298, 0.2196, 0.3738], ["O", "4e", 0, 0.6515, 0.25], ["O", "8f", 0.0244, 0.0854, 0.5976], ["O", "8f", 0.0716, 0.3866, 0.4546], ["O", "8f", 0.1462, 0.4462, 0.1683], ["O", "8f", 0.2076, 0.0428, 0.9453], ["O", "8f", 0.2472, 0.0658, 0.6267]], "relaxed_in": "r²SCAN", "starting_structure": "a measured one from the Crystallography Open Database"}, "ground_state": {"method": "r²SCAN", "program": "our DFT code", "energy_above_hull_meV_per_atom": 0, "magnetic_order": "antiferromagnetic"}, "run_times": {"this_property": ["Our DFT code, r²SCAN single point with Bader charges (34 atoms, 98 k-points, spin-polarised): 3.2 min on 16 vCPUs (AMD EPYC)."]}}